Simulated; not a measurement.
{"formula": "Ga", "space_group": "Cmce", "property": "surface energy and work function", "of": {"face": "(1 0 0)", "termination": "Ga, with Ga at 2.23 Å beneath it as cut"}, "method": {"name": "r²SCAN on a slab", "program": "dft", "known_error": "In our r²SCAN tests, work functions were 0.2 eV too low on average and up to 0.7 (37 faces of 16 crystals), and five elements' mean surface energies within 21% of measurement; compounds' are untested."}, "notes": ["The surface stress is rough: in our test on one face of a metal, it went from 0.8 to 1.9 N/m with the mesh and the thickness.", "The cut breaks 23.3 Ga–Ga (2.69 to 2.76 Å) bonds per nm², for the two new faces together.", "The slab is bare and stoichiometric. A learned potential (PET-OMat) chose its cut and starting positions, from which r²SCAN relaxed it. A reconstruction may have been missed, and no other thickness was tried."], "values": {"surface_energy_J_per_m2": 0.6, "work_function_eV": 4.46, "tensile_surface_stress_averaged_over_directions_N_per_m": 0.9, "outer_atoms_move_out_from_slab_middle_A": {"Ga": -0.03}}, "measured": ["The measured work function is 4.2 eV, on a polycrystal (quoted by Tran et al., arXiv:1902.07811, 2019).", "A measured value depends on the face, and on how clean and flat the surface was.", "Measured on Ga (Cmce): mean surface energy 0.77 J/m² (293 K).", "Measured on Ga (Cmce): mean surface energy 0.767 J/m² (283 to 293 K).", "Measured on Ga (Cmce): work function 4.35 eV (polycrystal, 273 K, photoemission).", "Measured on Ga (orthorhombic, Cmce): work function 4.2 eV."], "structure": {"cell": {"a": 4.463, "b": 7.597, "c": 4.529}, "sites": [["Ga", "8f", 0, 0.1558, 0.0848]], "relaxed_in": "r²SCAN", "starting_structure": "a measured one from the Crystallography Open Database", "slab": {"atoms": 28, "thickness_A": 15.6, "surface_cell": {"a": 4.53, "b": 7.6, "gamma": 90.0}}}, "ground_state": {"method": "r²SCAN", "program": "dft", "energy_above_hull_meV_per_atom": 0, "magnetic_order": "none"}, "run_times": {"this_property": ["The learned potential PET-OMat, first guess at the structure, which DFT may not use (4 atoms): 7 s on 4 vCPUs (AMD EPYC).", "The learned potential PET-OMat, screening and relaxations of candidate slabs, 3 runs (at most 112 atoms): from 45 s (1 face) to 4.9 min (12 faces) on 16 vCPUs, summing to 6.5 min.", "r²SCAN relaxation in a fixed cell, 4 runs (cell with vacuum): from 12 s (12 atoms, 81 k-points, 4 steps) to 94 s (32 atoms, 40 k-points, 7 steps) on 16 vCPUs (AMD EPYC), summing to 2.3 min.", "r²SCAN single point, 4 runs: from 10 s (12 atoms, 169 k-points, cell with vacuum) to 74 s (32 atoms, 84 k-points, cell with vacuum) on 16 vCPUs (AMD EPYC), summing to 2.2 min.", "r²SCAN single point, 3 runs: from 14 s (4 atoms, 2,535 k-points) to 42 s (12 atoms, 169 k-points, cell with vacuum) on 4 vCPUs (AMD EPYC), summing to 85 s.", "Together these used 3.0 vCPU-hours.", "These runs were for 4 cuts of its faces together."]}}